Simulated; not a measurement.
{"formula": "Cu2GaAlSe4", "space_group": "I-42m", "property": "point defect", "of": {"defect": "Ga on Al's site"}, "method": {"name": "HSE06 supercell at one k-point, with the atoms held where r²SCAN left them after a search in PBEsol, and corrected for its size", "program": "VASP 6.6.1, with our DFT code for the band gap and the permittivities, and pydefect 0.10.1 for the correction"}, "notes": ["Charges from +2 to −2 were calculated, in a supercell of 48 atoms whose images lie 10.4 Å apart. There, at one mean-value k-point, away from Γ, VASP relaxed 14 defect structures with PBEsol, and then, with r²SCAN, the best at each charge that the defect held. A relaxation stops, often at its first step in the second functional, once it is predicted to gain under 4 meV more in the first or 8 meV in the second, and that gain is counted. One that runs out of steps may have up to 50 meV left. The size correction (after Kumagai and Oba) uses a static permittivity of 9.9 to 10.7 by axis.", "VASP then ran HSE06 on one of the defect's structures and on the perfect cell, with the atoms held. Those are the states that were stable in r²SCAN or might become so, and the hybrid hasn't tested any other charge. The valence-band top is the perfect cell's highest level, moved by r²SCAN's step from its k-point to the true top, and the gap of 1.4 eV is HSE06's by our DFT code.", "An electron that might trap itself beside it wasn't sought. Only the nearest neighbours are listed, so longer bonds may be left out.", "The remaining notes are on the crystal's structure and ground state.", "r²SCAN puts Cu's and Ag's filled d levels too high, so such a compound's gap is typically 0.6 to 1.1 eV too narrow, and can close."], "values": {"host_band_gap_eV": 1.37, "stable_charges": [0], "transition_levels": []}, "structure": {"cell": {"a": 5.542, "c": 11.294}, "sites": [["Cu", "4d", 0, 0.5, 0.25], ["Ga", "2a", 0, 0, 0], ["Al", "2b", 0, 0, 0.5], ["Se", "8i", 0.2481, 0.2481, 0.3728]], "relaxed_in": "r²SCAN", "starting_structure": "a calculated one from the Alexandria database"}, "ground_state": {"method": "r²SCAN", "program": "our DFT code", "energy_above_hull_meV_per_atom": 13, "magnetic_order": "none"}, "notes_on_the_results": {"notes": ["The defect is neutral at every Fermi level, with no level found in the gap. No positive state was found to be stable in the gap. No negative state was found to be stable in the gap.", "Counting from the valence-band top, the study from r²SCAN's energies, in the same gap, has no level in the gap.", "At a charge of 0, it has 4 Se at 2.44 Å, where Al had 4 Se at 2.42 Å.", "The remaining notes are on the crystal's structure and ground state.", "Another structure of this formula, one from the Materials Project in space group I-4, lies 12 meV per atom below the crystal."], "on_the_method": {"known_error": "This sort of defect wasn't checked systematically, but donors' levels deeper than 0.1 eV were 0.3 eV from measured ones on average, and anion vacancies' 0.5 eV."}}, "run_times": {"this_property": ["Our DFT code, r²SCAN single point (8 atoms, 75 k-points): 7 s on 4 vCPUs (AMD EPYC).", "Our DFT code, HSE06 single point with band energies (8 atoms, 5×5×5 k-mesh, bands at 1 k-point): 75 s on 16 vCPUs (AMD EPYC).", "Our DFT code, r²SCAN single point with band energies (8 atoms, 147 k-points, bands at 4 k-points): 8 s on 4 vCPUs (AMD EPYC).", "Our DFT code, r²SCAN DFPT Γ-point phonons, permittivity and Born charges with their ground state (8 atoms, 245 k-points, further k-points of its own for the field's response): 2.5 min on 16 vCPUs (Intel Xeon).", "pydefect, finite-size charge corrections, 11 runs: 2 to 3 s each on 4 vCPUs (AMD EPYC), summing to 23 s.", "Its runs, timed or not, include those on the perfect crystal, and the semilocal search for the defect's structures."]}}